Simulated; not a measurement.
{"formula": "BaO", "space_group": "P6_3/mmc", "property": "point defect", "of": {"defect": "Ce on Ba's site"}, "method": {"name": "r²SCAN supercell at one k-point, searched from several starting structures in PBEsol, relaxed in VASP, given its energies by single points in our DFT code, corrected for its size, and set against HSE06's band edges", "program": "VASP 6.6.1 for the supercells' structures, with our DFT code for their energies, our DFT code for the band edges and the permittivity, and pydefect 0.10.1 for the correction", "known_error": "Levels of a 4f shell weren't checked against measurement, but in r²SCAN Eu's lay 1.1 and 2.9 eV nearer the valence band, in two crystals, than an empirical model of spectra puts them; formation energies were 0.5 eV off for Schottky and Frenkel pairs, nearly all in halides, and a like calculation of neutral oxygen vacancies was 0.8 eV off. All those tests but the oxygen vacancies' had VASP's energies for the supercells, and not our DFT code's. The cells weren't relaxed again in our DFT code, which would usually change the energies only slightly. A capture's relaxation and emission peak are more sensitive to that."}, "notes": ["Those differ slightly, which adds to the error of any difference between the runs, and can by itself fail a check.", "Charges from +3 to 0 were calculated, in a supercell of 48 atoms whose images lie 10.1 Å apart. There, at one mean-value k-point, away from Γ, VASP relaxed ten defect structures with PBEsol, and then, with r²SCAN, the best at each charge that the defect held. A relaxation stops, often at its first step in the second functional, once it is predicted to gain under 4 meV more in the first or 8 meV in the second, and that gain is counted. One that runs out of steps may have up to 50 meV left. The size correction (after Kumagai and Oba) uses a static permittivity of 16 to 38 by axis.", "Where Ce has a partly filled d or f shell, its levels are less sure, since r²SCAN misplaces such a shell. Spin–orbit coupling is left out, though it is strong in the f shell of Ce.", "The remaining notes are on the crystal's structure and ground state.", "A real form can lie above another if it is made at high pressure or temperature. DFT can also misrank two forms, as r²SCAN puts rutile above anatase, and hcp Co above bcc.", "The gap in r²SCAN is typically 20 to 30% too narrow, by our tests."], "caution": "Some of these results are doubtful; see the notes after them.", "values": {"host_band_gap_eV": 3.81, "stable_charges": [2, 1, 0], "further_charges_may_be_stable": true, "transition_levels": [{"charges": "+2/+1", "above_valence_band_eV": 2.57, "below_conduction_band_eV": 1.23}, {"charges": "+1/0", "above_valence_band_eV": null, "below_conduction_band_eV": null}], "formation_energy_with_fermi_level_at_valence_band_top_eV": {"+3": -5.22, "+2": -5.53, "+1": -2.96, "0": null}, "formation_energy_with_fermi_level_in_mid_gap_eV": -1.72, "growth_for_these_energies": {"favours_the_defect": "most", "chemical_potentials_from_elements_at_0_K_eV": {"Ce": -1.18, "Ba": -0.09}, "in_equilibrium_with": ["solid Ba₂O from our own calculations", "solid BaCe₂O₄ from the Materials Project"]}, "unpaired_electrons": {"+2": 0, "+1": 1}, "capture_of_a_carrier": {"charge_before": 1, "captures": "hole", "zero_phonon_line_eV": 2.57, "relaxation_energy_eV": 0.93, "mean_phonon_energy_meV": 48, "huang_rhys_factor": 19.2, "classical_barrier_to_nonradiative_capture_eV": 0.73, "emission_peak_if_radiative_eV": 1.65, "emission_width_at_300_K_eV": 0.58}}, "structure": {"cell": {"a": 3.787, "c": 6.616}, "sites": [["Ba", "2c", "1/3", "2/3", 0.25], ["O", "2a", 0, 0, 0]], "relaxed_in": "r²SCAN", "starting_structure": "a calculated one from the Materials Project"}, "ground_state": {"method": "r²SCAN", "program": "our DFT code", "energy_above_hull_meV_per_atom": 15, "magnetic_order": "none"}, "notes_on_the_results": {"notes": ["Aligned by the mean electrostatic potential, HSE06's valence-band top lies 0.70 eV below r²SCAN's, and its conduction-band bottom 0.34 eV above r²SCAN's, whose gap is 2.77 eV with the supercell's settings. Unless it is said below, a deep level stays put while those edges move, so its depth changes by that edge's shift.", "The formation energies and levels are from single points in our DFT code with r²SCAN, at the same k-point, on the structures that VASP relaxed: the perfect cell's and the defect's at charges of +3, +2, +1 and 0. The elements' energies are our DFT code's too, as the chemical potentials are. The structures, the spins, the orbitals that decide which states count, the band masses and the relaxation that follows a capture are VASP's. So are r²SCAN's own gap and band edges above, and the energy by which the perfect crystal traps a carrier, which therefore compares only roughly with the energies here.", "The level (+1/0) isn't given: a further electron may well be held like the one before it, but this method can't show how deeply. It isn't known whether the defect can turn negative.", "At a charge of +2, it has 6 O at 2.33 Å, where Ba had 6 O at 2.74 Å. At a charge of +1, with one unpaired electron and 90% of the atoms' spin on one Ce, it has 6 O at 2.41 to 2.50 Å, where Ba had 6 O at 2.74 Å.", "At a charge of +1 the defect can capture a hole from the valence-band top, which frees 2.57 eV. The atoms then move, by 1.7 amu^½ Å in mass-weighted distance, and give 0.93 eV to phonons, so the emission peaks at 1.65 eV. Of that relaxation, 0.40 eV is the correction for the cell's size, mostly for the ions' polarisation beyond it. The motion and its forces are only those within the cell. By the forces that set off that motion, the phonons' mean energy is 48 meV, and so the Huang–Rhys factor is 19. That makes the band 0.50 eV wide at half its height in the cold, and 0.58 eV at 300 K. The two states' parabolas cross 0.73 eV up, which is the classical barrier to capture without light. Any error in HSE06's gap passes into these energies. Stiff modes rule the phonons' mean energy, so the Huang–Rhys factor is a lower bound. This isn't the light of a transition within Ce's own d or f shells, which wasn't calculated. The hole is taken from its band's edge, though by this method it first traps itself in this crystal, by 0.19 eV, which would lower the zero-phonon line by as much. In our tests in GaN, this method's emission peaks were 0.15 to 0.9 eV too low.", "These further numbers aren't settled. By r²SCAN's own states, at +3, +2, +1 and 0, (+1/0) lies 0.51 eV inside the conduction band.", "These numbers aren't settled, and are only for information. With the Fermi level at the valence-band top, the formation energy came out at 0.83 eV or less at a charge of 0. A bound isn't a run's energy, but that of the next charge with a weakly bound carrier added.", "O₂ is taken as no richer than at 1000 K and 1 bar, and all else is at 0 K. With the Fermi level less than 2.96 eV above the valence-band top its energy is below zero, so it would form until it had pushed the Fermi level back.", "At a charge of +3, where it isn't stable, the last carriers may be the band's own, which only so small a cell holds near the defect. Places off the site weren't searched at a charge of +2, and so small an ion may lie lower at one. Only the nearest neighbours are listed, so longer bonds may be left out. HSE06 often makes so wide a gap too narrow, by a few tenths of an eV or, in the widest, by over 2 eV, so levels may lie further from one edge or both than is given, and one just inside the true gap may be missed. The edges' error also passes into the formation energies of charged states, and of those with a shallow or localised carrier.", "The remaining notes are on the crystal's structure and ground state.", "The crystal lies 15 meV per atom above another structure of this formula, a measured one (COD 9008599) in space group Fm-3m."]}, "run_times": {"this_property": ["Our DFT code, r²SCAN single point (4 atoms, 144 k-points): 4 s on 4 vCPUs (Intel Xeon).", "Our DFT code, HSE06 single point with band energies (4 atoms, 144 k-points, bands at 1 k-point): 7 s on 16 vCPUs (AMD EPYC).", "Our DFT code, r²SCAN single point with band energies (4 atoms, 320 k-points, bands at 4 k-points): 7 s on 4 vCPUs (Intel Xeon Platinum 8259CL).", "Our DFT code, r²SCAN DFPT Γ-point phonons, permittivity and Born charges with their ground state (4 atoms, 196 k-points, 196-point k-mesh for the density and further k-points of its own for the field's response): 15 s on 4 vCPUs (Intel Xeon 6975P-C).", "pydefect, finite-size charge corrections, 10 runs: 2 to 3 s each on 4 vCPUs (AMD EPYC), summing to 21 s.", "Our DFT code, r²SCAN single point, 5 runs (48 atoms, 1 k-point): from 16 s to 2.8 min (spin-polarised, charged cell) on 4 vCPUs (Intel Xeon), summing to 6.2 min.", "Its runs, timed or not, include those on the perfect crystal, and any on an element, but not those behind its hull of competing phases."]}}